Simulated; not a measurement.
{"formula": "HfVZn4", "space_group": "F-43m", "property": "magnetic moments under pressure", "method": {"name": "r²SCAN, from cells of slightly less and more volume with the shape and atoms relaxed, at 0 K", "program": "dft", "known_error": "In our tests of r²SCAN on three strongly magnetic metals, the net moment's fall with pressure was within 12% of the measured one in two of them, but three times too small in YFe₂, and in 29 crystals whose d ln m/d ln V was 1 or more, another meta-GGA found no magnetic order in half, and typically differed by a factor of two in the rest."}, "notes": ["The values leave out spin–orbit coupling.", "The remaining notes are on the crystal's structure and ground state.", "r²SCAN can give a metal moments that are too large, or that the real one lacks, and can choose the wrong order."], "values": {"log_moment_slope_with_log_volume": 1.17, "hydrostatic_bulk_modulus_GPa": 120}, "structure": {"cell": {"a": 7.124}, "sites": [["Hf", "4a", 0, 0, 0], ["V", "4c", 0.25, 0.25, 0.25], ["Zn", "16e", 0.6249, 0.6249, 0.6249]], "relaxed_in": "r²SCAN", "starting_structure": "a calculated one from the Alexandria database"}, "ground_state": {"method": "r²SCAN", "program": "dft", "energy_above_hull_meV_per_atom": 0, "magnetic_order": "ferromagnetic"}, "notes_on_the_results": {"notes": ["With 2% less and more volume (steps of 0.02 in ln V), and the shape and atoms relaxed, in the same magnetic order, the pressure changes by +2.50 and −2.29 GPa, which is a bulk modulus of 120 GPa.", "The integral of the spin density's size, which is 0.60 μB per atom, changes by −2.40% when squeezed and by +2.30% when stretched, so d ln m/d ln V is 1.17. The net moment changes by −0.047 and +0.044 μB per formula unit."]}, "run_times": {"this_property": ["r²SCAN relaxation in a fixed cell, 3 runs (6 atoms, 1,024 k-points, spin-polarised): from 10 s (2 steps) to 14 s (3 steps) on 16 vCPUs (AMD EPYC), summing to 34 s."]}}